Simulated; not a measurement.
{"formula": "Li2ZnGa", "space_group": "F-43m", "property": "relaxed structure and formation energy", "method": {"name": "r²SCAN", "program": "dft", "known_error": "On alloys and other crystals with few anions or none in our tests, it missed measured formation enthalpies by 0.05 eV per atom and volumes by 1.5% on average. Its competing phases and elements may have used any of our builds. Put on one zero, their energies agreed within 0.13 meV per atom in nine of ten, but about one magnetic run in fifty ended in another state."}, "notes": ["A learned potential took the relaxation's first steps, and DFT finished it. No distortion of lower symmetry was looked for, except any that an order of spins or orbitals brings, so the crystal may be unstable against one.", "The hull is built from a list of measured and predicted phases of these elements, in the same method. Most of those were relaxed by a learned potential and then loosely by DFT, which in a few left the potential's cell as it was.", "The states at the Fermi level are averaged over about 0.1 eV.", "A label such as Li1 counts that element's sites, in the structure's order.", "The formation energy is relative to bcc Li, hcp Zn and α-Ga.", "Our list of phases has no other structure of this formula, so none was compared."], "structure": {"cell": {"a": 6.107}, "sites": [["Li", "4a", 0, 0, 0], ["Li", "4c", 0.25, 0.25, 0.25], ["Zn", "4b", 0.5, 0.5, 0.5], ["Ga", "4d", 0.75, 0.75, 0.75]], "relaxed_in": "r²SCAN", "before_relaxation": {"source": "a calculated one, made by putting other elements into a structure from the Materials Project or the Crystallography Open Database and relaxing it with the learned potential PET-OMat", "space_group": "F-43m", "cell": {"a": 6.163}, "sites": [["Li", "4a", 0, 0, 0], ["Li", "4c", 0.25, 0.25, 0.25], ["Zn", "4b", 0.5, 0.5, 0.5], ["Ga", "4d", 0.75, 0.75, 0.75]]}}, "values": {"formation_energy_eV_per_atom": -0.331, "energy_above_hull_meV_per_atom": 0, "cohesive_energy_eV_per_atom": 2.2, "band_gap_eV": 0.0, "states_at_fermi_level_per_eV_per_atom": 0.22, "unenhanced_sommerfeld_coefficient_mJ_per_K2_per_mol_of_atoms": 0.53, "density_g_per_cm3": 4.35, "volume_Å3_per_atom": 14.23, "magnetic_order": "none", "dimensions_of_bonding": 3, "is_polar": false, "nearest_neighbours_Å": {"Li–Ga": 2.64, "Li–Li": 2.64, "Li–Zn": 2.64}, "neighbours": {"Li1": "4 Ga at 2.64 Å, 4 Li at 2.64 Å and 6 Zn at 3.05 Å", "Li2": "4 Li at 2.64 Å, 4 Zn at 2.64 Å and 6 Ga at 3.05 Å", "Zn": "10 Li (4 at 2.64 and 6 at 3.05 Å) and 4 Ga at 2.64 Å", "Ga": "10 Li (4 at 2.64 and 6 at 3.05 Å) and 4 Zn at 2.64 Å"}, "lowest_mixture_of_other_formulas": [{"formula": "Li3ZnGa2", "space_group": "I4_1/amd", "share_of_atoms": 0.6, "formation_energy_eV_per_atom": -0.36, "structure_is_by_analogy": true}, {"formula": "Li4Zn3Ga", "space_group": "P-4m2", "share_of_atoms": 0.4, "formation_energy_eV_per_atom": -0.271, "structure_is_from": "OQMD"}], "energy_above_that_mixture_meV_per_atom": -7}, "notes_on_the_results": {"notes": ["The relaxed crystal is itself among the listed phases, one built by analogy with a form of Li₂MgGa.", "No moments survive from a start with parallel spins."]}, "run_times": {"relaxation_and_ground_state": ["The learned potential PET-MAD, first guess at the structure, which DFT may not use (4 atoms): 17 s on 4 vCPUs (AMD EPYC).", "r²SCAN single point, 3 runs (4 atoms): from 2 s (6×6×6 k-mesh, spin-polarised) to 4 s (8×8×8 k-mesh, spin-polarised, light settings) on 4 vCPUs, summing to 9 s.", "r²SCAN relaxation, 2 runs (4 atoms, 4 steps): 3 s (9×9×9 k-mesh) and 6 s (15×15×15 k-mesh) on 4 vCPUs (AMD EPYC).", "r²SCAN single point with band energies (4 atoms, 9×9×9 k-mesh, bands at 132 k-points): 5 s on 4 vCPUs (AMD EPYC).", "Together these used 2.7 vCPU-minutes."]}}